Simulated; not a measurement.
{"formula": "VPd6Sb", "space_group": "P4/mmm", "property": "relaxed structure and formation energy", "method": {"name": "r²SCAN", "program": "dft", "known_error": "On magnetic metals in our tests, it missed measured formation enthalpies by 0.08 eV per atom and volumes by 2% on average. Its competing phases and elements may have used any of our builds. Put on one zero, their energies agreed within 0.13 meV per atom in nine of ten, but about one magnetic run in fifty ended in another state."}, "notes": ["A learned potential took the relaxation's first steps, and DFT finished it. No distortion of lower symmetry was looked for, except any that an order of spins or orbitals brings, so the crystal may be unstable against one.", "The values with spin–orbit coupling rest on a further run, with no atom moved and the spins started along c. All the others leave it out.", "The hull is built from a list of measured and predicted phases of these elements, in the same method. Most of those were relaxed by a learned potential and then loosely by DFT, which in a few left the potential's cell as it was.", "In our tests the cohesive energies of 22 transition metals missed by 0.4 eV per atom on average, and a compound carries its elements' errors in proportion.", "The states at the Fermi level are averaged over about 0.1 eV.", "A label such as Pd1 counts that element's sites, in the structure's order.", "The formation energy is relative to bcc V, fcc Pd (ferromagnetic in r²SCAN, unlike the real metal; the moments lower that metal by about 10 meV per Pd atom) and rhombohedral Sb.", "Our list of phases has no other structure of this formula, so none was compared.", "r²SCAN can give a metal moments that are too large, or that the real one lacks, and can choose the wrong order."], "structure": {"cell": {"a": 3.954, "c": 7.893}, "sites": [["V", "1a", 0, 0, 0], ["Pd", "1c", 0.5, 0.5, 0], ["Pd", "1d", 0.5, 0.5, 0.5], ["Pd", "4i", 0, 0.5, 0.24], ["Sb", "1b", 0, 0, 0.5]], "relaxed_in": "r²SCAN", "before_relaxation": {"source": "a calculated one from the Alexandria database", "space_group": "P4/mmm", "cell": {"a": 3.972, "c": 7.98}, "sites": [["V", "1a", 0, 0, 0], ["Pd", "1c", 0.5, 0.5, 0], ["Pd", "1d", 0.5, 0.5, 0.5], ["Pd", "4i", 0, 0.5, 0.2374], ["Sb", "1b", 0, 0, 0.5]]}}, "values": {"formation_energy_eV_per_atom": -0.325, "energy_above_hull_meV_per_atom": 27, "cohesive_energy_eV_per_atom": 4.3, "band_gap_eV": 0.0, "states_at_fermi_level_per_eV_per_atom": 0.57, "unenhanced_sommerfeld_coefficient_mJ_per_K2_per_mol_of_atoms": 1.34, "density_g_per_cm3": 10.92, "volume_Å3_per_atom": 15.43, "magnetic_order": "antiferromagnetic", "kind_of_order_is_decided_in_this_method": true, "net_moment_μB_per_formula_unit": 0.0, "formation_energy_with_spin_orbit_eV_per_atom": -0.321, "band_gap_with_spin_orbit_eV": 0.0, "states_at_fermi_level_with_spin_orbit_per_eV_per_atom": 0.57, "dimensions_of_bonding": 3, "is_polar": false, "nearest_neighbours_Å": {"Pd–Pd": 2.74, "V–Pd": 2.74, "Pd–Sb": 2.8}, "neighbours": {"V": "12 Pd (8 at 2.74 and 4 at 2.80 Å) [cuboctahedron]", "Pd1": "8 Pd at 2.74 Å and 4 V at 2.80 Å [cuboctahedron]", "Pd2": "4 Sb at 2.80 Å and 8 Pd at 2.85 Å [cuboctahedron]", "Pd3": "2 V at 2.74 Å, 8 Pd (2 at 2.74, 4 at 2.80 and 2 at 2.85 Å) and 2 Sb at 2.85 Å [cuboctahedron]", "Sb": "12 Pd (4 at 2.80 and 8 at 2.85 Å) [cuboctahedron]"}, "shortest_distances_of_other_pairs_Å": {"V–Sb": 3.95, "V–V": 3.95, "Sb–Sb": 3.95}, "lowest_mixture_of_other_formulas": [{"formula": "Pd20Sb7", "space_group": "R-3", "share_of_atoms": 0.482, "formation_energy_eV_per_atom": -0.439, "structure_is_from": "the Materials Project"}, {"formula": "VPd3", "space_group": "I4/mmm", "share_of_atoms": 0.464, "formation_energy_eV_per_atom": -0.278, "structure_is_from": "the Materials Project"}, {"formula": "VPd5", "space_group": "Cmmm", "share_of_atoms": 0.054, "formation_energy_eV_per_atom": -0.224, "structure_is_from": "Alexandria"}], "energy_above_that_mixture_meV_per_atom": 27}, "run_times": {"relaxation_and_ground_state": ["The learned potential PET-OMat, first guess at the structure, which DFT may not use (8 atoms): 10 s on 4 vCPUs (AMD EPYC).", "r²SCAN single point, 10 runs: from 8 s (8 atoms, 294 k-points, light settings) to 43 s (8 atoms, 784 k-points, spin-polarised) on 4 vCPUs (AMD EPYC), summing to 3.9 min.", "r²SCAN single point, 4 runs (16 atoms, spin-polarised): from 12 s (196 k-points, light settings) to 22 s (392 k-points) on 16 vCPUs (AMD EPYC), summing to 64 s.", "r²SCAN relaxation, 2 runs (spin-polarised): 12 s (8 atoms, 294 k-points, 5 steps) and 38 s (16 atoms, 392 k-points, 4 steps) on 16 vCPUs (AMD EPYC).", "r²SCAN single point with band energies (16 atoms, 392 k-points, bands at 100 k-points, spin-polarised): 44 s on 16 vCPUs (AMD EPYC).", "r²SCAN single point with density of states (16 atoms, 72 k-points, 576-point k-mesh for the density of states, spin-polarised): 23 s on 16 vCPUs (AMD EPYC).", "r²SCAN+SOC single point with density of states (16 atoms, 72 k-points, 576-point k-mesh for the density of states): 74 s on 16 vCPUs (AMD EPYC).", "Together these used 84 vCPU-minutes."]}}